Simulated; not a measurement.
{"subject": "A step of wet etching: the Si–Br bond of Si(SiH₃)₃–Br, attacked in water by HF, with 3 further water molecules", "context": "The cluster is a free molecule that stands for one site of silicon after a halogen's etch, with no lattice to hold it. The etchant is met in dilute HF. Clusters and etchants are crossed systematically, so this needn't be a workable etch, and one step's rate isn't a film's etch rate.", "cluster_smiles": "[SiH3][Si:1]([SiH3])([SiH3])[Br:2]", "etchant_smiles": "[FH:3]", "numbered_atoms": "1 is the centre, 2 leaves it, and 3 or an atom like it attacks. Protons on N, O, S and halogens are free to move, so the names are of the starting forms.", "total_charge": 0, "method": {"search": "A learned potential (OrbMol-v2), with a correction for the solvent that we fitted to DFT, searched at random for the complexes, intermediates and saddles, with protons passing directly or by way of the other molecules. It kept only paths on which the named etchant breaks the named bond, though a water may bind the centre too, and which leave the cluster's other bonds whole. So an attack by another of the molecules, on another bond or on a capping group may be faster. Most of that search ran on a quicker network that we taught to copy the potential, which then refined the lowest. All structures are closed shells, so no path by way of radicals, or of the solid's own electrons and holes, was searched.", "structures_and_vibrations": "B3LYP-D4 in PySCF, in a C-PCM continuum of water with SMD's radii (but at least 2 Å for metals), then converged the lowest candidates, followed each saddle downhill to both its ends by relaxations in short steps, and gave the vibrations, by differences of its forces. Its basis is def2-SVP on H to F, and def2-TZVP on heavier atoms without the main groups' f functions, with diffuse functions on N, chalcogens and halogens. Every structure, vibration and energy here is from DFT or beyond. ", "energies": "Final energies are single points by PySCF, in the def2-TZVPD basis with density fitting, in SMD's continuum of water at 25 °C, with SMD18's radii for Br and I and at least 2 Å for each metal. Elements past Kr have def2's scalar-relativistic core potentials, and there is no other relativity, no spin–orbit coupling and no counterpoise correction. The second continuum is C-PCM, with 1.2 times the van der Waals radii (1.32 Å for H, and at least 2.4 Å for metals) and no surface tensions. The values in a vacuum are on the same structures. There most ions with two or more negative charges don't bind their last electrons, which only the basis holds in. CCSD(T) is a composite estimate of its basis limit in a vacuum, with ωB97M-V's solvation energy added: Hartree–Fock in quadruple zeta, MP2's correlation extrapolated from triple and quadruple zeta (both by PySCF), and Psi4's DLPNO-CCSD(T) less its local MP2 in triple zeta, with its normal cut-offs, but for a tight one on pairs and looser ones on triples. The bases are jun-cc-pV(n+d)Z for H, B to F and Al to Cl, cc-pwCVnZ for the d block, and aug-cc-pwCVnZ less its highest diffuse shell for the heavier p block, with core potentials from Cu on. The d block's outer cores and the heavier p block's d shells are correlated, and other cores are frozen. On 14 small reactions of ours, the local approximation was 0.014 eV (0.6% of their mean size) from canonical CCSD(T) on average, and at most 0.04 eV (3%), and bound every complex a little too weakly. ωB97M-V was repeated in def2-QZVPPD, as a check of the basis. Psi4 repeated ωB97M-V as a second code, with PCMSolver's IEF-PCM on the same spheres, in the median of five tilings. It began from PySCF's orbitals in a small basis, and took from PySCF SMD's surface tensions and any core potentials' integrals.", "charges_and_bond_orders": "Charges, Wiberg's bond orders (both in intrinsic atomic orbitals) and frontier levels are ωB97M-V's in SMD. Atoms are numbered by their lines in that point's own structure, and angles are in degrees.", "free_energies": "A free energy adds to each method's energy the zero-point and thermal terms of a rigid rotor and harmonic oscillator, with Grimme's free-rotor entropy for soft modes, at 1 mol/L. Each state is the lowest arrangement that was found for it, with no symmetry number or entropy of conformers, so values are for one bond. Changes of conformer and of hydrogen bonds, the moves of protons away from an intermediate's centre or within the reactants' and products' complexes, and a metal's uptake of water are all taken to be fast.", "barriers_and_rates": "The barrier is the largest rise in free energy along the path, from the separate reactants, their complex, or any intermediate that is reached before that rise's top. B3LYP-D4, with estimated thermal terms, judges which minima off the path are so reached. But where such a minimum seemed deep enough to raise the barrier, and its way in lay within about 30 kJ/mol of that top, ωB97M-V at 25 °C settles it for all methods. Every method's barrier is along the path that is lowest by ωB97M-V, which needn't be its own lowest. Rates are Eyring's, with no tunnelling or recrossing. The continuum is that of pure water at 25 °C at every temperature, which is a rough stand-in for a hot or concentrated bath, and its own entropy is counted in the energy. Bringing molecules together costs a gas's entropy here, so a barrier from the separate reactants probably grows too fast with temperature, by roughly 15 kJ/mol in 100 K, and these rates give no reliable activation energy."}, "known_errors": "These calculations missed their check against measurements, in every method. On 31 measured rates of molecules in water, ωB97M-V's barriers are 13 kJ/mol (17%) off on average, which is over a hundredfold in rate. It orders 49 of 53 clearly different pairs of molecules' rates rightly, but its differences are about as far off as the measured ones are large. Against 19 etch rates of Si, Ge and their compounds, each taken as one site's barrier, it's 27 kJ/mol (30%) off, and orders only 16 of 21 clear pairs rightly, so it doesn't predict selectivities. Its 22 activation energies are 30 kJ/mol (51%) too low on average. No molecule tested an oxidation, fluoride's attack on Si, or any bond of Si or Ge but Si–O, and nothing tested HfO₂, ZrO₂, a low-k film or any III–V compound but AlN. In our own tests, three new searches in place of the one, with an earlier and less thorough way of following them up, moved 102 barriers by 4 kJ/mol (6%) on average, 13 of them by over 10, and by at most 26. Converging and vibrating the structures again in a triple-zeta basis on every atom moved 21 smaller cases' barriers by 1.2 kJ/mol (1.4%) on average, and by at most 4. The forces leave out the grid's response. Adding it, on a finer grid, moved 34 structures' free energies by 0.3 kJ/mol on average (0.4% of a typical barrier), and by at most 3.", "separate_reactants": {"about": "The zero of every level is the cluster alone at 1 mol/L, and the etchant together with its waters at 1 mol/L, each in the continuum.", "cluster": {"centre": "Si2", "centre's_charge": 0.14, "centre's_neighbours": [{"atoms": "Si2–Br5", "group": "Br, which leaves", "length_ang": 2.303, "bond_order": 0.86, "charge": -0.32, "hydrogen_bonds_accepted": 0}, {"atoms": "Si2–Si1", "group": "SiH₃", "length_ang": 2.346, "bond_order": 0.97, "charge": 0.42, "angle_from_the_leaving_atom": 106}, {"atoms": "Si2–Si3", "group": "SiH₃", "length_ang": 2.346, "bond_order": 0.97, "charge": 0.42, "angle_from_the_leaving_atom": 106}, {"atoms": "Si2–Si4", "group": "SiH₃", "length_ang": 2.346, "bond_order": 0.97, "charge": 0.42, "angle_from_the_leaving_atom": 106}], "highest_filled_eV": -9.547, "lowest_empty_eV": 0.407}, "etchant_with_its_waters": {"molecules": "HF + 3 H₂O", "highest_filled_eV": -11.694}}, "mechanism": "associative: the centre takes a new group, and the bond breaks afterwards", "lowest_path_found": [{"point": "the reactants' complex", "molecules": "Si₄H₉Br + HF + 3 H₂O", "free_energy_at_25_C_kJ_per_mol": {"ωB97M-V": 28.4, "PBE0-D3(BJ)": 32.4, "r²SCAN-D4": 31.7, "LC-ωPBE-D3(BJ)": 30.1, "CCSD(T)": 35.3, "ωB97M-V in C-PCM": 32.0}, "energy_without_thermal_terms_by_ωB97M-V_kJ_per_mol": -26.9, "centre": "Si2", "centre's_charge": 0.15, "centre's_neighbours": [{"atoms": "Si2–Br5", "group": "Br, which leaves", "length_ang": 2.342, "bond_order": 0.8, "charge": -0.37, "hydrogen_bonds_accepted": 0}, {"atoms": "Si2–Si1", "group": "SiH₃", "length_ang": 2.348, "bond_order": 0.97, "charge": 0.43, "angle_from_the_leaving_atom": 105}, {"atoms": "Si2–Si3", "group": "SiH₃", "length_ang": 2.349, "bond_order": 0.97, "charge": 0.43, "angle_from_the_leaving_atom": 104}, {"atoms": "Si2–Si4", "group": "SiH₃", "length_ang": 2.345, "bond_order": 0.98, "charge": 0.42, "angle_from_the_leaving_atom": 100}]}, {"point": "saddle 1", "what": "Between the two ends of its descents, Si2–F6 forms, H19 moves from F6 to O9 and H25 moves from O9 to O8.", "unstable_mode_per_cm": "183i", "that_mode_mostly_changes": ["Si2–F6", "F6–H19", "O9–H19"], "free_energy_at_25_C_kJ_per_mol": {"ωB97M-V": 29.7, "PBE0-D3(BJ)": 34.2, "r²SCAN-D4": 32.0, "LC-ωPBE-D3(BJ)": 32.1, "CCSD(T)": 43.8, "ωB97M-V in C-PCM": 39.0}, "energy_without_thermal_terms_by_ωB97M-V_kJ_per_mol": -17.8, "centre": "Si2", "centre's_charge": 0.21, "centre's_neighbours": [{"atoms": "Si2–Br5", "group": "Br, which leaves", "length_ang": 2.418, "bond_order": 0.68, "charge": -0.45, "hydrogen_bonds_accepted": 0}, {"atoms": "Si2–Si1", "group": "SiH₃", "length_ang": 2.343, "bond_order": 0.97, "charge": 0.45, "angle_from_the_leaving_atom": 101}, {"atoms": "Si2–Si3", "group": "SiH₃", "length_ang": 2.341, "bond_order": 0.98, "charge": 0.43, "angle_from_the_leaving_atom": 95}, {"atoms": "Si2–Si4", "group": "SiH₃", "length_ang": 2.341, "bond_order": 0.98, "charge": 0.43, "angle_from_the_leaving_atom": 95}, {"atoms": "Si2–F6", "group": "F", "length_ang": 2.338, "bond_order": 0.13, "charge": -0.6, "hydrogen_bonds_accepted": 1, "angle_from_the_leaving_atom": 178}], "other_changing_bonds": [{"atoms": "F6–H19", "length_ang": 1.153, "bond_order": 0.39}, {"atoms": "O8–H25", "length_ang": 1.565, "bond_order": 0.17}, {"atoms": "O9–H19", "length_ang": 1.192, "bond_order": 0.43}, {"atoms": "O9–H25", "length_ang": 1.02, "bond_order": 0.66}], "other_imaginary_modes_counted_as_real_per_cm": ["18i"]}, {"point": "intermediate 1", "what": "an adduct", "molecules": "Si₄H₉BrF⁻ + H₃O⁺ + 2 H₂O", "free_energy_at_25_C_kJ_per_mol": {"ωB97M-V": -2.8, "PBE0-D3(BJ)": 6.7, "r²SCAN-D4": 4.3, "LC-ωPBE-D3(BJ)": 4.1, "CCSD(T)": 12.5, "ωB97M-V in C-PCM": 6.7}, "energy_without_thermal_terms_by_ωB97M-V_kJ_per_mol": -62.6, "centre": "Si2", "centre's_charge": 0.43, "centre's_neighbours": [{"atoms": "Si2–Br5", "group": "Br, which leaves", "length_ang": 2.884, "bond_order": 0.26, "charge": -0.69, "hydrogen_bonds_accepted": 0}, {"atoms": "Si2–Si1", "group": "SiH₃", "length_ang": 2.341, "bond_order": 0.98, "charge": 0.41, "angle_from_the_leaving_atom": 80}, {"atoms": "Si2–Si3", "group": "SiH₃", "length_ang": 2.342, "bond_order": 0.98, "charge": 0.39, "angle_from_the_leaving_atom": 80}, {"atoms": "Si2–Si4", "group": "SiH₃", "length_ang": 2.342, "bond_order": 0.98, "charge": 0.39, "angle_from_the_leaving_atom": 80}, {"atoms": "Si2–F6", "group": "F", "length_ang": 1.744, "bond_order": 0.45, "charge": -0.6, "hydrogen_bonds_accepted": 1, "angle_from_the_leaving_atom": 179}]}, {"point": "held point 1", "what": "No clearly lower saddle was found for this part, in which Si2–Br5 breaks. So B3LYP-D4 held that bond at a series of lengths, and relaxed each structure from its neighbour, starting from an arrangement that the learned potential had searched for. All of that scan lies under a minimum with the bond whole, in another arrangement, so this is that minimum, with the bond held. Any barrier between the two arrangements isn't counted.", "scan's_lengths_ang": [2.9, 3.02], "scan's_B3LYP-D4_energies_above_a_minimum_with_the_bond_whole_kJ_per_mol": [-3.1, -5.9], "free_energy_at_25_C_kJ_per_mol": {"ωB97M-V": -2.3, "PBE0-D3(BJ)": 7.2, "r²SCAN-D4": 4.8, "LC-ωPBE-D3(BJ)": 4.6, "CCSD(T)": 13.0, "ωB97M-V in C-PCM": 7.2}, "energy_without_thermal_terms_by_ωB97M-V_kJ_per_mol": -62.6, "centre": "Si2", "centre's_charge": 0.43, "centre's_neighbours": [{"atoms": "Si2–Br5", "group": "Br, which leaves", "length_ang": 2.884, "bond_order": 0.26, "charge": -0.69, "hydrogen_bonds_accepted": 0}, {"atoms": "Si2–Si1", "group": "SiH₃", "length_ang": 2.341, "bond_order": 0.98, "charge": 0.41, "angle_from_the_leaving_atom": 80}, {"atoms": "Si2–Si3", "group": "SiH₃", "length_ang": 2.342, "bond_order": 0.98, "charge": 0.39, "angle_from_the_leaving_atom": 80}, {"atoms": "Si2–Si4", "group": "SiH₃", "length_ang": 2.342, "bond_order": 0.98, "charge": 0.39, "angle_from_the_leaving_atom": 80}, {"atoms": "Si2–F6", "group": "F", "length_ang": 1.744, "bond_order": 0.45, "charge": -0.6, "hydrogen_bonds_accepted": 1, "angle_from_the_leaving_atom": 179}]}, {"point": "the products' complex", "molecules": "Si₄H₉F + Br⁻ + H₃O⁺ + 2 H₂O", "free_energy_at_25_C_kJ_per_mol": {"ωB97M-V": -11.1, "PBE0-D3(BJ)": -3.1, "r²SCAN-D4": -8.0, "LC-ωPBE-D3(BJ)": -4.9, "CCSD(T)": 4.4, "ωB97M-V in C-PCM": -3.3}, "energy_without_thermal_terms_by_ωB97M-V_kJ_per_mol": -71.2, "centre": "Si2", "centre's_charge": 0.51, "centre's_neighbours": [{"atoms": "Si2–Br5", "group": "Br, which leaves", "length_ang": 3.194, "bond_order": 0.13, "charge": -0.66, "hydrogen_bonds_accepted": 2}, {"atoms": "Si2–Si1", "group": "SiH₃", "length_ang": 2.352, "bond_order": 0.97, "charge": 0.39}, {"atoms": "Si2–Si3", "group": "SiH₃", "length_ang": 2.352, "bond_order": 0.97, "charge": 0.38}, {"atoms": "Si2–Si4", "group": "SiH₃", "length_ang": 2.351, "bond_order": 0.97, "charge": 0.38}, {"atoms": "Si2–F6", "group": "F", "length_ang": 1.68, "bond_order": 0.53, "charge": -0.62, "hydrogen_bonds_accepted": 0}]}], "barrier": {"at_25_C_kJ_per_mol": {"ωB97M-V": 29.7, "PBE0-D3(BJ)": 34.2, "r²SCAN-D4": 32.0, "LC-ωPBE-D3(BJ)": 32.1, "CCSD(T)": 43.8, "ωB97M-V in C-PCM": 39.0}, "range_over_the_methods_kJ_per_mol": 14.1, "that_range_as_percent_of_ωB97M-V's_barrier": 47, "by_ωB97M-V_it_runs": "from the separate reactants to saddle 1", "its_parts_by_ωB97M-V_kJ_per_mol": {"energy_in_a_vacuum": 6.4, "the_continuum": -24.2, "zero_point_energy": -1.0, "thermal_enthalpy": 2.3, "minus_T_times_entropy": 46.1}, "the_same_rise_by_the_structures'_B3LYP-D4_kJ_per_mol": 40.6, "the_same_rise_in_repeats_kJ_per_mol": {"ωB97M-V/def2-QZVPPD": 32.1, "ωB97M-V by Psi4": 29.5}}, "rates": [{"celsius": 25, "barrier_by_ωB97M-V_kJ_per_mol": 29.7, "log10_of_the_rate_per_second_with_1_mol_per_L_of_etchant": {"ωB97M-V": 7.6, "PBE0-D3(BJ)": 6.8, "r²SCAN-D4": 7.2, "LC-ωPBE-D3(BJ)": 7.2, "CCSD(T)": 5.1, "ωB97M-V in C-PCM": 6.0}, "log10_of_the_dilute_rate_constant_from_the_separate_reactants_by_ωB97M-V_L_per_mol_s": 7.6}, {"celsius": 80, "barrier_by_ωB97M-V_kJ_per_mol": 39.0, "log10_of_the_rate_per_second_with_1_mol_per_L_of_etchant": {"ωB97M-V": 7.1, "PBE0-D3(BJ)": 6.4, "r²SCAN-D4": 6.8, "LC-ωPBE-D3(BJ)": 6.8, "CCSD(T)": 5.0, "ωB97M-V in C-PCM": 5.7}}], "net_reaction": {"about": "That bond's reaction with the neutral reagent, between separate molecules in the continuum with no explicit water, each at 1 mol/L but for water, which is pure. Against eight measured equilibria, ωB97M-V's net reactions are 28 kJ/mol (109%) too favourable for the four in which HF replaces a borate's OH, and 6 (47%) off on average for the rest. Against the NBS tables (Wagman et al., J. Phys. Chem. Ref. Data 11, Suppl. 2, 1982), ωB97M-V in SMD hydrates a lone HF 14 kJ/mol (43%) too weakly, and a water 4 kJ/mol (16%) too strongly, which by itself makes the side with HF too high.", "smiles": "F + [SiH3][Si]([SiH3])([SiH3])Br >> Br + F[Si]([SiH3])([SiH3])[SiH3]", "free_energy_at_25_C_kJ_per_mol": {"ωB97M-V": -4.9, "PBE0-D3(BJ)": 5.1, "r²SCAN-D4": -7.2, "LC-ωPBE-D3(BJ)": -0.6, "CCSD(T)": -0.7, "ωB97M-V in C-PCM": -8.6}, "energy_without_thermal_terms_by_ωB97M-V_kJ_per_mol": 3.7}, "starts_in_the_search": 11213, "series": ["Si–Br, with H or SiH₃ on the centre, in which what changes is the number of SiH₃ groups on the centre", "Si(SiH₃)₃–Br with each etchant"], "structures_ang": {"the separate cluster": ["Si 1.921 -0.595 1.038", "Si -0.146 0.277 0.353", "Si -1.798 -1.371 0.111", "Si 0.032 1.670 -1.526", "Br -0.856 1.632 2.076", "H 1.742 -1.371 2.292", "H 2.877 0.517 1.278", "H 2.455 -1.486 -0.024", "H -1.923 -2.139 1.376", "H -3.098 -0.729 -0.208", "H -1.415 -2.291 -0.992", "H 0.496 0.867 -2.688", "H -1.294 2.265 -1.833", "H 1.008 2.754 -1.251"], "the reactants' complex": ["Si -1.718 -2.240 0.769", "Si -1.191 -0.078 1.521", "Si 0.822 0.120 2.717", "Si -1.565 1.624 -0.048", "Br -2.856 0.433 3.086", "F 1.780 1.397 -3.199", "O 0.177 -0.879 -2.876", "O 2.432 1.310 -0.867", "O 0.894 -0.816 -0.257", "H -0.643 -3.194 1.144", "H -2.993 -2.696 1.382", "H -1.878 -2.245 -0.708", "H 1.645 1.217 2.147", "H 0.538 0.434 4.142", "H 1.594 -1.147 2.652", "H -1.384 2.938 0.625", "H -0.650 1.548 -1.211", "H -2.969 1.527 -0.528", "H 2.125 2.084 -0.368", "H 0.587 -0.928 -1.196", "H 0.650 -0.064 -3.141", "H -0.763 -0.672 -2.992", "H 1.905 0.539 -0.521", "H 2.062 1.406 -2.220", "H 1.400 -1.617 -0.053"], "saddle 1": ["Si 3.276 0.250 -1.493", "Si 1.289 0.818 -0.389", "Si -0.628 1.095 -1.705", "Si 1.144 0.270 1.882", "Br 1.631 3.182 -0.011", "F 1.046 -1.469 -0.806", "O -2.793 1.073 1.698", "O -2.913 -1.300 0.341", "O -0.742 -2.682 0.105", "H 4.161 1.431 -1.663", "H 2.972 -0.302 -2.839", "H 4.014 -0.778 -0.713", "H -1.264 -0.183 -2.108", "H -0.228 1.833 -2.933", "H -1.623 1.921 -0.974", "H 2.442 0.606 2.524", "H 0.843 -1.162 2.135", "H 0.088 1.096 2.528", "H 0.163 -2.055 -0.351", "H -2.722 1.793 1.050", "H -1.988 1.155 2.234", "H -2.839 -0.435 0.819", "H -3.255 -1.077 -0.539", "H -0.498 -2.976 0.999", "H -1.577 -2.104 0.208"], "intermediate 1": ["Si -0.961 -3.464 -0.552", "Si -0.523 -1.165 -0.585", "Si 1.688 -0.505 -0.988", "Si -2.216 0.232 -1.401", "Br -0.332 -1.729 -3.407", "F -0.640 -0.807 1.118", "O 2.357 1.505 2.844", "O -0.077 3.134 0.021", "O -0.059 1.574 2.040", "H -1.194 -3.919 0.852", "H 0.185 -4.246 -1.082", "H -2.180 -3.799 -1.330", "H 2.514 -1.611 -1.534", "H 1.743 0.653 -1.918", "H 2.330 -0.068 0.288", "H -3.287 -0.542 -2.079", "H -2.855 0.968 -0.268", "H -1.686 1.253 -2.340", "H -0.311 0.660 1.741", "H 2.452 1.148 3.743", "H 2.853 0.892 2.274", "H 0.342 2.745 -0.764", "H -0.975 3.371 -0.264", "H 0.915 1.533 2.382", "H -0.082 2.189 1.211"], "held point 1": ["Si -0.961 -3.464 -0.552", "Si -0.523 -1.165 -0.585", "Si 1.688 -0.505 -0.988", "Si -2.216 0.232 -1.401", "Br -0.332 -1.729 -3.407", "F -0.640 -0.807 1.118", "O 2.357 1.505 2.844", "O -0.077 3.134 0.021", "O -0.059 1.574 2.040", "H -1.194 -3.919 0.852", "H 0.185 -4.246 -1.082", "H -2.180 -3.799 -1.330", "H 2.514 -1.611 -1.534", "H 1.743 0.653 -1.918", "H 2.330 -0.068 0.288", "H -3.287 -0.542 -2.079", "H -2.855 0.968 -0.268", "H -1.686 1.253 -2.340", "H -0.311 0.660 1.741", "H 2.452 1.148 3.743", "H 2.853 0.892 2.274", "H 0.342 2.745 -0.764", "H -0.975 3.371 -0.264", "H 0.915 1.533 2.382", "H -0.082 2.189 1.211"], "the products' complex": ["Si -2.083 2.844 -0.038", "Si -0.324 1.865 -1.255", "Si 1.477 1.136 0.071", "Si -0.983 0.365 -2.941", "Br -1.618 -0.585 0.334", "F 0.322 3.156 -2.114", "O 0.606 -2.915 -0.368", "O 1.841 -2.701 1.812", "O 0.231 -1.184 3.018", "H -2.107 4.306 -0.339", "H -1.895 2.697 1.427", "H -3.407 2.291 -0.418", "H 1.861 -0.268 -0.214", "H 1.187 1.274 1.521", "H 2.660 1.994 -0.229", "H -0.279 -0.938 -2.840", "H -0.628 0.960 -4.264", "H -2.449 0.130 -2.942", "H -0.121 -2.253 -0.270", "H 0.162 -3.774 -0.464", "H 1.367 -2.833 0.882", "H 2.690 -2.250 1.651", "H 1.226 -2.046 2.357", "H 0.645 -0.361 3.327", "H -0.382 -0.908 2.295"]}, "run_times": ["search by a learned potential (OrbMol-v2) plus a model of solvation (25 atoms): 903 s on 32 vCPUs (AMD EPYC).", "convergence of saddles, with the descents to their ends, by B3LYP-D4 in C-PCM water, in PySCF, 3 runs (25 atoms): 643 to 1,313 s each on 8 vCPUs (AMD EPYC).", "relaxation of the lowest candidates by B3LYP-D4 in C-PCM water, in PySCF, 4 runs (14 to 25 atoms): 30 to 558 s each on 8 vCPUs (AMD EPYC, Intel Xeon).", "vibrations by B3LYP-D4 in C-PCM water, in PySCF, 8 runs (14 to 25 atoms): 146 to 1,040 s each on 16 vCPUs (AMD EPYC, Intel Xeon).", "def2-TZVPD single points in PySCF, in four functionals in SMD water, and in ωB97M-V also in C-PCM and a vacuum, 13 runs (2 to 25 atoms): 11 to 949 s each on 4 vCPUs (AMD EPYC, Intel Xeon).", "search by a learned potential (OrbMol-v2) plus a model of solvation, 5 runs (11 to 25 atoms): 19 to 515 s each on 16 vCPUs (AMD EPYC, Intel Xeon).", "relaxed scan of a bond by B3LYP-D4 in C-PCM water, in PySCF (25 atoms): 117 s on 8 vCPUs (Intel Xeon).", "relaxation of the lowest candidates by B3LYP-D4 in C-PCM water, in PySCF, 8 runs (2 to 14 atoms): 12 to 117 s each on 4 vCPUs (AMD EPYC, Intel Xeon).", "vibrations by B3LYP-D4 in C-PCM water, in PySCF, 4 runs (2 to 11 atoms): 7 to 113 s each on 4 vCPUs (AMD EPYC, Intel Xeon).", "search by a learned potential (OrbMol-v2) plus a model of solvation, 2 runs (2 atoms): 11 to 18 s each on 4 vCPUs (AMD EPYC).", "ωB97M-V/def2-QZVPPD single point in SMD water, in PySCF, 4 runs (25 atoms): 199 to 286 s each on 16 vCPUs (AMD EPYC, Intel Xeon).", "ωB97M-V/def2-QZVPPD single point in SMD water, in PySCF, 2 runs (11 to 14 atoms): 45 to 96 s each on 4 vCPUs (Intel Xeon)."]}